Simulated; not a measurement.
{"series": "Light impurities in Ni₂Si, between the sites", "what_changes": "the guest", "about": "These values are gathered from the members' own records, and the series may have further members that aren't given here. A pair of members is compared in the methods that have both. The methods disagree on it if two put it in opposite orders, each by more than any stated margin, and it's otherwise too close to tell if one is within that margin. Signs are counted likewise. A percentage is null where the mean size is within the margin. Agreement between methods doesn't show that they're right.", "quantities": [{"quantity": "the static solution energy from the guest's element, in eV", "methods_and_checks": ["Calculated in VASP, in an ideal crystal, at r²SCAN's structures, which began from learned potentials' searches. The other methods are single points. We found no sound measurement for this sort of guest and host, so these values are unchecked."], "members": [{"member": "H", "note": "The guest's element is taken as H₂ gas.", "r²SCAN": 0.98, "r²SCAN+rVV10": 0.95, "PBEsol": 0.75, "RPBE": 1.08}, {"member": "He", "note": "The guest's element is taken as He gas.", "r²SCAN": 4.77, "r²SCAN+rVV10": 4.83, "PBEsol": 4.72, "RPBE": 4.59}, {"member": "B", "note": "The guest's element is taken as α-rhombohedral B.", "r²SCAN": 2.15, "r²SCAN+rVV10": 2.18, "PBEsol": 2.07, "RPBE": 1.97}, {"member": "C", "note": "The guest's element is taken as diamond, which is not its standard state.", "r²SCAN": 2.8, "r²SCAN+rVV10": 2.84, "PBEsol": 2.8, "RPBE": 2.61}, {"member": "O", "note": "The guest's element is taken as O₂ gas.", "r²SCAN": 0.07, "r²SCAN+rVV10": -0.01, "PBEsol": 0.09, "RPBE": 0.45}, {"member": "F", "note": "The guest's element is taken as F₂ gas.", "r²SCAN": 1.06, "r²SCAN+rVV10": 1.03, "PBEsol": 1.3, "RPBE": 1.27}, {"member": "P", "note": "The guest's element is taken as P₂ gas, which is not its standard state. In its lowest form the guest has taken a host atom's site, and pushed that atom out. In the lowest interstitial at least one of the host's atoms has left its own site, which may take a high barrier. The values assume that such an atom stays near, though it may go off altogether and leave the guest with a vacancy. By the quicker settings, the guest in the undisturbed crystal lies about 0.6 eV higher, and would have a higher solution energy, a stronger binding to vacancies and perhaps a lower barrier, by up to that much. Its own record lists a doubt.", "r²SCAN": 2.34, "r²SCAN+rVV10": 2.19, "PBEsol": 1.97, "RPBE": 2.43}, {"member": "S", "note": "The guest's element is taken as S₂ gas, which is not its standard state. Its own record lists a doubt.", "r²SCAN": 3.84, "r²SCAN+rVV10": 3.73, "PBEsol": 3.39, "RPBE": 3.62}, {"member": "Cl", "note": "The guest's element is taken as Cl₂ gas. Its own record lists a doubt.", "r²SCAN": 6.02, "r²SCAN+rVV10": 5.93, "PBEsol": 5.69, "RPBE": 5.8}, {"member": "Ar", "note": "The guest's element is taken as Ar gas. In its lowest form the guest has taken a host atom's site, and pushed that atom out. Its own record lists a doubt.", "r²SCAN": 11.15, "r²SCAN+rVV10": 11.17, "PBEsol": 10.84, "RPBE": 10.61}, {"member": "Br", "note": "The guest's element is taken as Br₂ gas, which is not its standard state. In its lowest form the guest has taken a host atom's site, and pushed that atom out. Its own record lists a doubt.", "r²SCAN": 7.56, "r²SCAN+rVV10": 7.5, "PBEsol": 7.1, "RPBE": 7.08}, {"member": "I", "note": "The guest's element is taken as I₂ gas, which is not its standard state. In its lowest form the guest has taken a host atom's site, and pushed that atom out. Its own record lists a doubt.", "r²SCAN": 8.61, "r²SCAN+rVV10": 8.48, "PBEsol": 7.95, "RPBE": 7.97}], "agreement": {"margin": 0.03, "all methods": {"on_each_member's_sign": {"agree": 11, "disagree": 0, "too_close_to_tell": 1}, "on_each_pair's_order": {"agree": 65, "disagree": 1}}, "r²SCAN+rVV10 against r²SCAN": {"on_each_member's_sign": {"agree": 11, "disagree": 0, "too_close_to_tell": 1}, "on_each_pair's_order": {"agree": 65, "disagree": 0, "too_close_to_tell": 1}, "mean_difference": -0.0442, "mean_absolute_difference_as_percent_of_the_mean_size": 1.6, "mean_absolute_difference_in_changes_between_members_as_percent_of_their_mean_size": 2.1}, "PBEsol against r²SCAN": {"on_each_member's_sign": {"agree": 12, "disagree": 0}, "on_each_pair's_order": {"agree": 65, "disagree": 1}, "mean_difference": -0.223, "mean_absolute_difference_as_percent_of_the_mean_size": 6.2, "mean_absolute_difference_in_changes_between_members_as_percent_of_their_mean_size": 7.5}, "RPBE against r²SCAN": {"on_each_member's_sign": {"agree": 12, "disagree": 0}, "on_each_pair's_order": {"agree": 66, "disagree": 0}, "mean_difference": -0.156, "mean_absolute_difference_as_percent_of_the_mean_size": 6.7, "mean_absolute_difference_in_changes_between_members_as_percent_of_their_mean_size": 9.0}}}, {"quantity": "the static migration barrier in the easiest direction, in eV", "methods_and_checks": [{"for": ["H"], "about": "Calculated in VASP, in an ideal crystal, at r²SCAN's structures, which began from learned potentials' searches. The other methods are single points. A check against measurements of hydrogen in compounds had too few cases for a verdict."}, {"for": ["He", "F", "P", "S", "Cl", "Ar", "Br", "I"], "about": "Calculated in VASP, in an ideal crystal, at r²SCAN's structures, which began from learned potentials' searches. The other methods are single points. We found no sound measurement for this sort of guest and host, so these values are unchecked."}, {"for": ["B", "C", "O"], "about": "Calculated in VASP, in an ideal crystal, at r²SCAN's structures, which began from learned potentials' searches. The other methods are single points. A check against measurements of B, C, N or O in compounds had too few cases for a verdict."}], "members": [{"member": "H", "r²SCAN": 0.43, "r²SCAN+rVV10": 0.45, "PBEsol": 0.48, "RPBE": 0.33}, {"member": "He", "note": "With vacancies in equilibrium, r²SCAN has at most about 10^-13 of the guests as interstitials at 400 °C. Its own record lists a doubt.", "r²SCAN": 0.39, "r²SCAN+rVV10": 0.38, "PBEsol": 0.31, "RPBE": 0.37}, {"member": "B", "note": "With vacancies in equilibrium, r²SCAN has at most about 10^-7 of the guests as interstitials at 400 °C.", "r²SCAN": 0.52, "r²SCAN+rVV10": 0.54, "PBEsol": 0.56, "RPBE": 0.39}, {"member": "C", "r²SCAN": 0.9, "r²SCAN+rVV10": 0.89, "PBEsol": 0.85, "RPBE": 0.83}, {"member": "O", "r²SCAN": 1.05, "r²SCAN+rVV10": 1.07, "PBEsol": 0.98, "RPBE": 0.8}, {"member": "F", "note": "With vacancies in equilibrium, r²SCAN has at most about 10^-6 of the guests as interstitials at 400 °C.", "r²SCAN": 0.35, "r²SCAN+rVV10": 0.36, "PBEsol": 0.34, "RPBE": 0.26}, {"member": "P", "note": "In its lowest form the guest has taken a host atom's site, and pushed that atom out. In the lowest interstitial at least one of the host's atoms has left its own site, which may take a high barrier. The values assume that such an atom stays near, though it may go off altogether and leave the guest with a vacancy. By the quicker settings, the guest in the undisturbed crystal lies about 0.6 eV higher, and would have a higher solution energy, a stronger binding to vacancies and perhaps a lower barrier, by up to that much. With vacancies in equilibrium, r²SCAN has at most about 10^-22 of the guests as interstitials at 400 °C. Its own record lists a doubt.", "r²SCAN": 0.85, "r²SCAN+rVV10": 0.89, "PBEsol": 0.9, "RPBE": 0.62}, {"member": "S", "note": "With vacancies in equilibrium, r²SCAN has at most about 10^-19 of the guests as interstitials at 400 °C. Its own record lists a doubt.", "r²SCAN": 0.17, "r²SCAN+rVV10": 0.16, "PBEsol": 0.17, "RPBE": 0.14}, {"member": "Cl", "note": "With vacancies in equilibrium, r²SCAN has at most about 10^-17 of the guests as interstitials at 400 °C. Its own record lists a doubt.", "r²SCAN": 0.6, "r²SCAN+rVV10": 0.61, "PBEsol": 0.62, "RPBE": 0.46}, {"member": "Ar", "note": "In its lowest form the guest has taken a host atom's site, and pushed that atom out. With vacancies in equilibrium, r²SCAN has at most about 10^-21 of the guests as interstitials at 400 °C. Its own record lists a doubt.", "r²SCAN": 0.85, "r²SCAN+rVV10": 0.82, "PBEsol": 0.71, "RPBE": 0.74}, {"member": "Br", "note": "In its lowest form the guest has taken a host atom's site, and pushed that atom out. With vacancies in equilibrium, r²SCAN has at most about 10^-23 of the guests as interstitials at 400 °C. Its own record lists a doubt.", "r²SCAN": 0.81, "r²SCAN+rVV10": 0.81, "PBEsol": 0.74, "RPBE": 0.7}, {"member": "I", "note": "In its lowest form the guest has taken a host atom's site, and pushed that atom out. With vacancies in equilibrium, r²SCAN has at most about 10^-26 of the guests as interstitials at 400 °C. Its own record lists a doubt.", "r²SCAN+rVV10": 1.76, "PBEsol": 1.61, "RPBE": 1.39}]}, {"quantity": "log₁₀ of a lone interstitial's diffusivity in m²/s, in the fastest direction at 400 °C, by transition-state theory with the guest's own vibrations", "methods_and_checks": [{"for": ["H"], "about": "Calculated in VASP, in an ideal crystal, at r²SCAN's structures, which began from learned potentials' searches. The other methods are single points. A check against measurements of hydrogen in compounds had too few cases for a verdict."}, {"for": ["He", "F", "P", "S", "Cl", "Ar", "Br", "I"], "about": "Calculated in VASP, in an ideal crystal, at r²SCAN's structures, which began from learned potentials' searches. The other methods are single points. We found no sound measurement for this sort of guest and host, so these values are unchecked."}, {"for": ["B", "C", "O"], "about": "Calculated in VASP, in an ideal crystal, at r²SCAN's structures, which began from learned potentials' searches. The other methods are single points. A check against measurements of B, C, N or O in compounds had too few cases for a verdict."}], "members": [{"member": "H", "r²SCAN": -9.6, "r²SCAN+rVV10": -9.7, "PBEsol": -9.9, "RPBE": -8.9}, {"member": "He", "note": "With vacancies in equilibrium, r²SCAN has at most about 10^-13 of the guests as interstitials at 400 °C. Its own record lists a doubt.", "r²SCAN": -8.8, "r²SCAN+rVV10": -8.7, "PBEsol": -8.1, "RPBE": -8.6}, {"member": "B", "note": "With vacancies in equilibrium, r²SCAN has at most about 10^-7 of the guests as interstitials at 400 °C.", "r²SCAN": -10.6, "r²SCAN+rVV10": -10.7, "PBEsol": -10.9, "RPBE": -9.6}, {"member": "C", "r²SCAN": -12.9, "r²SCAN+rVV10": -12.8, "PBEsol": -12.5, "RPBE": -12.4}, {"member": "O", "r²SCAN": -14.8, "r²SCAN+rVV10": -14.9, "PBEsol": -14.2, "RPBE": -12.9}, {"member": "F", "note": "With vacancies in equilibrium, r²SCAN has at most about 10^-6 of the guests as interstitials at 400 °C.", "r²SCAN": -9.7, "r²SCAN+rVV10": -9.7, "PBEsol": -9.5, "RPBE": -9.0}, {"member": "P", "note": "In its lowest form the guest has taken a host atom's site, and pushed that atom out. In the lowest interstitial at least one of the host's atoms has left its own site, which may take a high barrier. The values assume that such an atom stays near, though it may go off altogether and leave the guest with a vacancy. By the quicker settings, the guest in the undisturbed crystal lies about 0.6 eV higher, and would have a higher solution energy, a stronger binding to vacancies and perhaps a lower barrier, by up to that much. With vacancies in equilibrium, r²SCAN has at most about 10^-22 of the guests as interstitials at 400 °C. Its own record lists a doubt.", "r²SCAN": -12.5, "r²SCAN+rVV10": -12.8, "PBEsol": -12.9, "RPBE": -10.6}, {"member": "S", "note": "With vacancies in equilibrium, r²SCAN has at most about 10^-19 of the guests as interstitials at 400 °C. Its own record lists a doubt.", "r²SCAN": -8.1, "r²SCAN+rVV10": -8.0, "PBEsol": -8.3, "RPBE": -7.8}, {"member": "Cl", "note": "With vacancies in equilibrium, r²SCAN has at most about 10^-17 of the guests as interstitials at 400 °C. Its own record lists a doubt.", "r²SCAN": -11.0, "r²SCAN+rVV10": -11.1, "PBEsol": -11.0, "RPBE": -10.2}, {"member": "Ar", "note": "In its lowest form the guest has taken a host atom's site, and pushed that atom out. With vacancies in equilibrium, r²SCAN has at most about 10^-21 of the guests as interstitials at 400 °C. Its own record lists a doubt.", "r²SCAN": -13.6, "r²SCAN+rVV10": -13.4, "PBEsol": -12.3, "RPBE": -12.8}, {"member": "Br", "note": "In its lowest form the guest has taken a host atom's site, and pushed that atom out. With vacancies in equilibrium, r²SCAN has at most about 10^-23 of the guests as interstitials at 400 °C. Its own record lists a doubt.", "r²SCAN": -13.4, "r²SCAN+rVV10": -13.4, "PBEsol": -12.9, "RPBE": -12.5}, {"member": "I", "note": "In its lowest form the guest has taken a host atom's site, and pushed that atom out. With vacancies in equilibrium, r²SCAN has at most about 10^-26 of the guests as interstitials at 400 °C. Its own record lists a doubt.", "r²SCAN+rVV10": -19.9, "PBEsol": -19.3, "RPBE": -17.5}]}]}